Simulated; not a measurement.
{"formula": "CaMnSi", "space_group": "P4/nmm", "property": "core-level shift in X-ray photoemission", "of": {"line": "Mn 2p", "reference": "ferromagnetic MnP, in space group 62"}, "method": {"name": "r²SCAN without spin–orbit coupling, with a core electron taken out of one atom in a supercell of 96 atoms, and the valence electrons relaxed (ΔSCF). Our own script subtracts the reference crystal's result", "program": "VASP 6.6.1", "known_error": "Our only tests on magnets were ten lines of Fe, Co, Ni, NiO, Co₃Sn₂S₂, CuBi₂O₄ and VN (to which r²SCAN gives moments), of which divalent Cu's lay 1.5 eV below the measured one, and the others from 0.7 below to 0.4 above, while in ionic oxides without moments most lines were about 1 eV too high."}, "notes": ["Counted from the valence band's top, as the known error's measurements of such crystals are too, a shift tells as much of that top as of the atom's charge. Counted from the Fermi level, as most spectra are, the line would lie higher by up to that top's real distance from the conduction band. The top is r²SCAN's, whose error differs between kinds of state, so a small shift between two crystals with unlike tops may be the functional's.", "A positive shift is a higher binding energy than the reference's. The initial-state part is from the level's depth in the ground state, and the screening part is positive where the hole is screened less well than in the reference. Satellites, vibrations and surfaces are left out.", "The level's depth is from the crystal's own cell, and the screening part from two runs of the supercell with the same settings, with the hole and without. There the hole's atom is a species of its own, and the others may have softer PAW files.", "The reference was calculated at its measured structure.", "The remaining notes are on the crystal's structure and ground state.", "r²SCAN can choose the wrong magnetic order, or give one to a crystal that really has none."], "caution": "Some of these results are doubtful; see the notes after them.", "values": {"binding_energy_from_the_valence_band_top_eV": 639.05, "binding_energy_shift_eV": 0.35, "initial_state_part_eV": -0.07, "screening_part_eV": 0.42, "counted_from": "the valence band's top", "reference_counted_from": "the Fermi level"}, "structure": {"origin_choice": 2, "cell": {"a": 4.197, "c": 7.06}, "sites": [["Ca", "2c", 0.25, 0.25, 0.3326], ["Mn", "2a", 0.75, 0.25, 0], ["Si", "2c", 0.25, 0.25, 0.7908]], "relaxed_in": "r²SCAN", "starting_structure": "a measured one from the Crystallography Open Database"}, "ground_state": {"method": "r²SCAN", "program": "our DFT code", "energy_above_hull_meV_per_atom": 0, "magnetic_order": "antiferromagnetic"}, "notes_on_the_results": {"notes": ["The spins were started in the crystal's antiferromagnetic order. The calculated moment on Mn, if it is real, would split the line into a multiplet. That is left out, since the level is averaged over both spins, so a spectrum's tallest peak may lie elsewhere. The hole changes its atom's valence moment from 3.8 to 2.9 μB. A real line then has satellites, and this is the energy of its best screened part.", "The permittivity couldn't be calculated, so the supercell is left charged, with no correction for that. The energies may be too low by 0.1 to 0.3 eV.", "In the reference, the hole changes its atom's moment from 1.9 to 0.3 μB, which is part of the screening there.", "The remaining notes are on the crystal's structure and ground state.", "Calculated moments can open a gap as narrow as this crystal's in one that is really a metal, as r²SCAN's do in TaSe₂, though a real gap may also be wider."]}, "run_times": {"this_property": ["Our DFT code, PBEsol+U DFPT permittivity and Born charges with their ground state (12 atoms, 144 k-points, 1,296-point k-mesh for the density and further k-points of its own for the field's response, spin-polarised): 4.8 min on 32 vCPUs (Intel Xeon).", "Its runs, timed or not, include those on its reference."]}}